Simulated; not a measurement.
{"material": "amorphous SiO₂/largely crystalline HfO₂ with an oxide layer of 75% Sr and 25% B", "family": "dipole layers between amorphous silica and largely crystalline hafnia", "design": {"dopant": "B", "codopant": "Sr", "share": 75}, "added_cations_1e14_per_cm2": {"B": 1.81, "Sr": 5.44}, "method": "Learned potentials made this structure. NEP89 quenched the two films, and PET-MAD relaxed them, and then, with every mass set to 25 u, melted the middle of the stack at 5000 K, held it at 3200 K for 4.5 ps, cooled it to 1400 K in 9 ps and then to 100 K, and relaxed it. r²SCAN at 500 eV (PAW, Γ point, dipole correction) then relaxed it for up to 12 steps, towards 0.12 eV/Å. Atoms tagged 0 stayed where the potentials put them, and those tagged 2 moved as one body. The undoped stacks' and crystalline oxides' values were calculated beforehand in the DFT code, with the same PAW files. A threshold shift is the vacuum step of a blank, which is the same stack with a layer of HfO₂, less this stack's.", "check_against_measurements": "This method missed its check: for six elements, differences between mean shifts were 0.32 V off, where 0.25 was allowed and predicting no change gives 0.44. That supports a large change's direction, and not its size. The other quantities are unchecked. No measured shift was compared for B. Measured with Sr alone, in other stacks: the most negative of five caps of unknown dose (Kirsch et al., Applied Physics Letters, 2008), whose shifts were 0.25 to 0.6 V in size (Sivasubramani et al., VLSI Symposium 2007).", "limits": "There is no silicon channel, gate metal or fixed charge, and the layer was put at the interface by hand. The potentials have no explicit long-range electrostatics. PET-MAD's energies favour large dipoles more than r²SCAN's do, so it probably exaggerates differences between layers. The slab's free faces can set its gap. The melt's height is fixed by an assumed volume for each oxide, which the added thickness mostly repeats.", "note": "This is one small glass. Its step scatters from glass to glass by 0.6 to 1.2 V, depending on the layer, so only the mean of many is a prediction. A state's shares are as the DFT code divides it among the atoms, and another division would give other shares.", "zero_of_the_shifts": "The blank only adds HfO₂ to HfO₂, which should shift nothing, yet its vacuum step lies 0.26 ± 0.05 V from that of the stack with no layer, for an unknown cause. So the zero of these shifts is unsure by about that much, and those from the blank were mostly more negative than the measured ones.", "threshold_shift_of_all_cells_V": {"mean": -0.932, "standard_error": 0.089, "cells": 127, "mean_from_the_stack_with_no_layer": -0.661}, "r2SCAN": {"vacuum_step_hafnia_less_silica_eV": -0.55, "slab_gap_eV": 3.964, "highest_filled_state_shares": {"Si": 0.02, "O": 0.94, "Hf": 0.01, "Sr": 0.04, "B": 0.0}, "lowest_empty_state_shares": {"Si": 0.0, "O": 0.4, "Hf": 0.6, "Sr": 0.0, "B": 0.0}, "threshold_shift_V": -1.055, "largest_force_left_eV_per_angstrom": 0.1, "dopants": {"B": {"effective_coordination_number": 2.97, "oxygen_bond_angstrom": 1.375, "share_of_its_oxygens_on_Si": 0.5, "share_of_its_oxygens_on_Hf": 0.33}, "Sr": {"effective_coordination_number": 5.03, "oxygen_bond_angstrom": 2.512, "share_of_its_oxygens_on_Si": 0.5, "share_of_its_oxygens_on_Hf": 0.54}}, "Si_O_Si_bridges": 44, "oxygens_on_one_Si": 9, "O_O_bonds": 0}, "structure_from_the_learned_potentials": {"cell_angstrom": [10.5, 10.5, 29.0], "elements": "Si Si O O Si O O Si O Si Si Si O O O O Si Si O O O O Si O O O O O Si O Si O O O O O Si O Si O Si O O O O O O O O O Si O Si Si Si Si O Si O O O O O Si Si O O O O O O Si O Hf O Hf O O O O O O O O O Hf O Hf Hf O O O O O O Hf Hf O Hf Hf O O O O O O Hf Hf O Hf Hf Hf O O Hf O Hf O O Hf O Hf O O Hf Hf O Hf O O O O O O Hf O O O O Hf O Hf O O Sr B O B O O Sr Sr Sr O O O Sr Sr O O O", "tags": "01100001000110100010110101011010010101101011100000010111000111101101010122212111112121121221121211112112222111212221222222221211222111221122111111111111111111111", "positions_angstrom": [[4.136, 7.156, 6.343], [9.564, 10.059, 13.035], [7.509, 2.219, 10.624], [8.192, 3.64, 8.661], [0.783, 10.255, 5.995], [3.46, 0.611, 9.027], [5.888, 6.121, 8.561], [3.736, 6.261, 13.524], [10.328, 5.417, 7.94], [1.398, 2.364, 6.488], [1.23, 7.497, 5.914], [5.673, 7.78, 11.727], [9.345, 9.166, 11.65], [1.045, 3.868, 6.064], [2.942, 2.558, 10.504], [9.166, 0.664, 8.86], [3.33, 0.616, 7.419], [4.938, 7.411, 8.958], [5.181, 6.813, 12.937], [4.761, 0.127, 6.88], [6.896, 2.906, 13.047], [9.623, 3.095, 12.902], [5.347, 4.935, 7.539], [3.333, 0.084, 11.555], [4.253, 4.158, 8.448], [9.215, 9.25, 14.388], [7.31, 9.97, 7.096], [1.278, 6.543, 9.967], [8.899, 7.69, 11.126], [4.71, 5.647, 6.224], [8.6, 3.362, 10.197], [0.608, 2.029, 7.869], [0.932, 1.259, 5.359], [1.11, 0.685, 10.168], [3.703, 7.352, 7.902], [3.129, 5.009, 10.714], [5.804, 9.42, 7.164], [5.317, 3.571, 10.872], [9.641, 4.953, 12.558], [8.168, 1.87, 6.714], [10.499, 1.476, 9.265], [9.794, 10.191, 6.591], [0.553, 0.172, 13.187], [5.357, 1.192, 11.979], [2.53, 6.724, 12.48], [0.265, 6.257, 5.47], [1.03, 7.616, 7.543], [5.348, 8.243, 6.096], [2.071, 10.156, 7.013], [5.714, 8.797, 8.668], [7.937, 3.423, 7.088], [10.094, 2.714, 10.197], [8.584, 0.428, 7.338], [2.69, 0.953, 10.343], [3.942, 3.822, 10.048], [1.847, 5.817, 11.299], [6.418, 3.913, 6.911], [10.377, 4.962, 6.377], [2.784, 7.264, 5.486], [4.638, 7.411, 10.518], [9.439, 5.124, 14.173], [8.619, 4.607, 11.206], [8.315, 2.242, 15.167], [0.256, 6.779, 8.708], [6.273, 2.478, 11.599], [7.221, 7.626, 11.26], [2.973, 2.084, 6.79], [9.455, 7.439, 9.548], [0.846, 8.879, 5.144], [0.776, 4.798, 12.009], [8.918, 4.305, 6.133], [8.394, 2.274, 13.57], [3.49, 0.43, 23.792], [10.11, 7.427, 22.329], [5.976, 2.178, 22.029], [8.904, 5.683, 19.589], [5.974, 5.677, 22.036], [4.607, 7.552, 20.211], [9.582, 1.844, 17.963], [6.757, 1.98, 19.04], [1.826, 9.248, 18.111], [9.976, 7.43, 20.164], [0.725, 9.176, 22.036], [1.343, 1.165, 16.606], [0.722, 5.678, 22.042], [0.897, 7.35, 17.931], [2.232, 4.048, 19.634], [2.197, 2.178, 23.421], [5.504, 0.485, 18.317], [8.738, 3.926, 23.797], [8.699, 2.183, 21.833], [5.899, 0.659, 16.43], [9.618, 0.42, 20.127], [3.452, 2.185, 21.837], [7.024, 9.679, 18.809], [10.11, 3.928, 22.326], [3.126, 2.337, 19.823], [9.89, 5.917, 17.876], [3.303, 5.036, 16.017], [8.636, 2.321, 19.629], [5.975, 9.177, 22.033], [9.75, 9.242, 18.041], [9.766, 3.908, 20.219], [3.45, 9.176, 21.84], [3.488, 3.927, 23.795], [8.696, 5.677, 21.84], [2.196, 5.676, 23.425], [3.205, 9.121, 19.701], [4.507, 9.146, 18.134], [8.665, 8.991, 19.723], [2.196, 9.176, 23.424], [0.531, 0.357, 18.32], [8.739, 0.43, 23.787], [8.737, 7.427, 23.799], [7.445, 9.176, 23.421], [7.509, 7.207, 19.557], [10.113, 0.428, 22.32], [6.297, 3.926, 23.846], [3.447, 5.677, 21.839], [7.447, 2.178, 23.417], [3.487, 7.427, 23.794], [4.863, 0.428, 22.322], [6.3, 0.429, 23.847], [1.047, 3.926, 23.853], [3.347, 5.76, 19.633], [7.445, 5.676, 23.424], [7.683, 4.279, 18.678], [5.718, 3.809, 18.383], [1.05, 0.428, 23.847], [1.047, 7.43, 23.856], [6.297, 7.428, 23.849], [0.714, 7.655, 16.061], [4.466, 0.386, 20.199], [1.942, 3.437, 15.976], [4.859, 3.927, 22.321], [8.699, 9.174, 21.838], [4.759, 3.913, 20.179], [2.445, 5.946, 17.623], [0.725, 2.179, 22.033], [4.86, 7.425, 22.323], [4.272, 2.209, 18.189], [5.989, 7.683, 18.289], [5.059, 5.799, 18.381], [1.889, 0.753, 19.704], [9.873, 3.754, 16.346], [2.092, 2.035, 15.822], [9.526, 6.643, 12.184], [4.699, 10.498, 11.851], [6.992, 7.753, 16.682], [5.332, 9.341, 12.12], [5.223, 2.264, 14.867], [8.942, 7.12, 15.306], [8.115, 10.385, 16.243], [3.664, 4.668, 13.91], [3.457, 6.865, 15.011], [8.432, 0.767, 12.954], [1.827, 9.437, 15.0], [1.434, 2.42, 12.845], [4.973, 4.083, 16.459], [2.836, 1.54, 14.797], [2.124, 7.346, 19.764]]}, "structure_after_r2SCAN": {"cell_angstrom": [10.5, 10.5, 29.0], "elements": "Si Si O O Si O O Si O Si Si Si O O O O Si Si O O O O Si O O O O O Si O Si O O O O O Si O Si O Si O O O O O O O O O Si O Si Si Si Si O Si O O O O O Si Si O O O O O O Si O Hf O Hf O O O O O O O O O Hf O Hf Hf O O O O O O Hf Hf O Hf Hf O O O O O O Hf Hf O Hf Hf Hf O O Hf O Hf O O Hf O Hf O O Hf Hf O Hf O O O O O O Hf O O O O Hf O Hf O O Sr B O B O O Sr Sr Sr O O O Sr Sr O O O", "tags": "01100001000110100010110101011010010101101011100000010111000111101101010122212111112121121221121211112112222111212221222222221211222111221122111111111111111111111", "positions_angstrom": [[4.136, 7.156, 6.343], [9.225, 10.133, 12.898], [7.462, 2.338, 10.617], [8.192, 3.64, 8.661], [0.783, 10.255, 5.995], [3.46, 0.611, 9.027], [5.888, 6.121, 8.561], [3.64, 6.682, 13.471], [10.328, 5.417, 7.94], [1.398, 2.364, 6.488], [1.23, 7.497, 5.914], [5.681, 7.945, 11.651], [9.199, 9.352, 11.424], [1.045, 3.868, 6.064], [2.924, 2.617, 10.439], [9.166, 0.664, 8.86], [3.33, 0.616, 7.419], [4.938, 7.411, 8.958], [5.136, 7.174, 12.97], [4.761, 0.127, 6.88], [6.816, 3.144, 13.019], [9.517, 3.31, 12.877], [5.347, 4.935, 7.539], [3.314, 0.186, 11.576], [4.253, 4.158, 8.448], [8.427, 9.288, 13.993], [7.31, 9.97, 7.096], [1.264, 6.581, 9.942], [8.862, 7.82, 10.989], [4.71, 5.647, 6.224], [8.592, 3.439, 10.198], [0.608, 2.029, 7.869], [0.932, 1.259, 5.359], [1.105, 0.744, 10.19], [3.703, 7.352, 7.902], [3.089, 5.076, 10.721], [5.804, 9.42, 7.164], [5.279, 3.713, 10.871], [9.596, 5.153, 12.485], [8.168, 1.87, 6.714], [10.479, 1.498, 9.264], [9.794, 10.191, 6.591], [0.228, 0.111, 13.273], [5.275, 1.387, 11.986], [2.488, 6.988, 12.336], [0.265, 6.257, 5.47], [1.03, 7.616, 7.543], [5.348, 8.243, 6.096], [2.071, 10.156, 7.013], [5.714, 8.797, 8.668], [7.937, 3.423, 7.088], [10.07, 2.728, 10.216], [8.584, 0.428, 7.338], [2.694, 1.011, 10.324], [3.904, 3.903, 10.046], [1.827, 5.921, 11.3], [6.418, 3.913, 6.911], [10.377, 4.962, 6.377], [2.784, 7.264, 5.486], [4.619, 7.45, 10.51], [9.239, 5.384, 14.052], [8.636, 4.752, 11.102], [8.284, 2.382, 15.111], [0.256, 6.779, 8.708], [6.24, 2.631, 11.591], [7.193, 7.669, 11.154], [2.973, 2.084, 6.79], [9.441, 7.508, 9.436], [0.846, 8.879, 5.144], [0.755, 4.929, 12.038], [8.918, 4.305, 6.133], [8.294, 2.468, 13.535], [2.85, 0.988, 23.432], [9.47, 7.986, 21.968], [5.336, 2.736, 21.668], [8.293, 6.238, 19.282], [5.333, 6.235, 21.675], [3.99, 8.065, 19.82], [9.166, 2.516, 17.779], [6.214, 2.44, 18.627], [1.214, 9.774, 17.726], [9.347, 8.003, 19.792], [0.084, 9.734, 21.676], [0.933, 1.853, 16.486], [0.082, 6.236, 21.681], [0.237, 7.868, 17.629], [1.59, 4.529, 19.267], [1.557, 2.737, 23.06], [4.905, 0.989, 17.903], [8.098, 4.485, 23.437], [8.059, 2.741, 21.472], [5.321, 1.117, 16.025], [8.986, 0.942, 19.782], [2.812, 2.743, 21.476], [6.365, 10.133, 18.412], [9.469, 4.486, 21.965], [2.504, 2.829, 19.461], [9.238, 6.427, 17.535], [3.118, 5.627, 15.995], [8.06, 2.91, 19.318], [5.334, 9.735, 21.673], [9.112, 9.801, 17.692], [9.211, 4.491, 19.891], [2.81, 9.734, 21.479], [2.848, 4.485, 23.434], [8.056, 6.235, 21.48], [1.556, 6.234, 23.065], [2.579, 9.667, 19.335], [3.856, 9.668, 17.721], [8.016, 9.539, 19.365], [1.555, 9.734, 23.063], [-0.083, 0.903, 18.015], [8.098, 0.988, 23.427], [8.097, 7.986, 23.438], [6.804, 9.734, 23.061], [6.869, 7.725, 19.197], [9.472, 0.986, 21.96], [5.657, 4.484, 23.486], [2.807, 6.235, 21.478], [6.806, 2.737, 23.057], [2.847, 7.985, 23.433], [4.222, 0.986, 21.962], [5.659, 0.988, 23.486], [0.407, 4.484, 23.492], [2.654, 6.272, 19.287], [6.804, 6.234, 23.063], [7.052, 4.793, 18.575], [5.185, 4.235, 18.14], [0.409, 0.987, 23.486], [0.407, 7.988, 23.496], [5.656, 7.986, 23.489], [0.12, 8.161, 15.761], [3.872, 0.913, 19.821], [1.877, 3.957, 15.846], [4.219, 4.485, 21.961], [8.058, 9.732, 21.478], [4.1, 4.487, 19.835], [1.748, 6.453, 17.317], [0.084, 2.738, 21.673], [4.219, 7.984, 21.962], [3.693, 2.717, 17.851], [5.338, 8.191, 17.942], [4.239, 6.287, 17.853], [1.291, 1.205, 19.418], [9.826, 4.17, 16.152], [1.81, 2.565, 15.677], [9.557, 6.815, 12.028], [4.702, 10.66, 11.801], [6.344, 8.177, 16.341], [5.428, 9.545, 11.896], [4.743, 2.873, 14.545], [8.37, 7.287, 15.123], [7.442, 10.535, 15.813], [3.6, 5.135, 13.926], [3.222, 7.401, 14.881], [8.304, 1.02, 12.785], [1.724, 9.736, 15.076], [1.087, 2.293, 12.61], [4.825, 4.532, 16.219], [2.433, 1.94, 14.638], [1.488, 7.902, 19.44]]}, "run_times": ["melt and quench of 2 cells with the learned potential PET-MAD, 64 runs (161 atoms): 2,542 to 6,473 s each on 4 vCPUs (AMD EPYC, Intel Xeon).", "r²SCAN relaxation, 127 runs (161 atoms): 115 to 875 s each on 16 vCPUs (AMD EPYC, Intel Xeon).", "HSE06 single point, 4 runs (161 atoms): 391 to 465 s each on 16 vCPUs (AMD EPYC)."]}